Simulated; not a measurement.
{"formula": "Ga2Te5", "space_group": "I4/m", "property": "dielectric response", "method": {"name": "r²SCAN perturbation theory for the field, and r²SCAN+rVV10 finite displacements for the vibrations, at 0 K", "program": "dft", "known_error": "In our tests against measurements, in r²SCAN, electronic permittivities of main-group and closed-shell compounds were typically 4% too high (65 crystals), and static ones from 20 to 40 were 16% off (20, mostly measured at room temperature)."}, "notes": ["In our tests on crystals that have gaps under 1.5 eV and no Pb or Bi, the electronic permittivity was up to 40% off.", "The indices and the reflectance, at normal incidence, hold well below the gap and above the vibrations, and the polarisability is by Clausius and Mossotti's relation. A single permittivity is a mean over directions, and the single index and the reflectance follow from the mean electronic permittivity. The principal indices are listed lowest first, and the birefringence is their spread.", "Tensors have x along a and y in the plane of a and b, and a Born tensor is that of the atom at its site's listed position, with a row for each direction of the field. An element's sites are numbered in the structure's order.", "The listed frequencies are harmonic, at Γ and transverse, with each degenerate set given once. Stability away from Γ wasn't calculated.", "The values leave out spin–orbit coupling.", "The remaining notes are on the crystal's structure and ground state.", "Without spin–orbit coupling, a narrow gap in r²SCAN+rVV10 of a compound of Sb, Te, Hg or Tl can be too wide as well as too narrow."], "caution": "The crystal's structure or ground state is in some doubt; see the notes after the results.", "values": {"static_permittivity": 21.9, "electronic_permittivity": 13.1, "ionic_permittivity": 8.82, "refractive_index": 3.61, "principal_refractive_indices": [3.173, 3.816, 3.816], "birefringence": 0.643, "reflectance_below_the_gap": 0.321, "electronic_polarisability_Å3_per_formula_unit": 42.1, "static_permittivity_tensor": [[26.3, 0, 0], [0, 26.3, 0], [0, 0, 13.1]], "electronic_permittivity_tensor": [[14.6, 0, 0], [0, 14.6, 0], [0, 0, 10.1]], "born_charges_e": [{"site": "Ga", "mean": 2.78, "tensor": [[2.44, 1.28, 0], [-1.28, 2.44, 0], [0, 0, 3.47]]}, {"site": "Te1", "mean": 3.23, "tensor": [[5.37, -1.18, 0], [1.18, 5.37, 0], [0, 0, -1.03]]}, {"site": "Te2", "mean": -2.2, "tensor": [[-1.36, -0.23, 0], [0.46, -3.76, 0], [0, 0, -1.48]]}], "infrared_active_frequencies_cm-1": [72, 90, 101, 195, 198], "permittivity_that_each_adds": [0.58, 0.23, 6.25, 0.78, 0.99], "other_optical_frequencies_cm-1": [67, 93, 97, 116, 117, 140, 176, 235], "highest_polar_longitudinal_frequency_cm-1": 217}, "structure": {"cell": {"a": 8.011, "c": 6.86}, "sites": [["Ga", "4d", 0, 0.5, 0.25], ["Te", "2a", 0, 0, 0], ["Te", "8h", 0.1851, 0.33, 0]], "relaxed_in": "r²SCAN+rVV10", "starting_structure": "a calculated one from the Materials Project"}, "ground_state": {"method": "r²SCAN+rVV10", "program": "dft", "energy_above_hull_meV_per_atom": 0, "magnetic_order": "none"}, "notes_on_the_results": {"notes": ["Of the 8.82 that the ions add to the mean permittivity, 6.25 comes from the vibration at 101 cm⁻¹ (kinetic energy 98% Te), 0.99 from that at 198 cm⁻¹ (65% Ga and 35% Te) and 0.78 from that at 195 cm⁻¹ (75% Ga and 25% Te). The lowest vibration that adds 0.1 or more is at 72 cm⁻¹ (86% Te and 14% Ga), and adds 0.58. The polar vibrations' mean frequency, weighted by what each adds and taken over inverse squares, is 105 cm⁻¹.", "The lowest optical vibration's kinetic energy is 64% Te and 36% Ga, and the highest one's 74% Ga and 26% Te.", "The structure's symmetry forbids piezoelectricity.", "The remaining notes are on the crystal's structure and ground state.", "Only estimates put some other structures of this formula higher, so one may still be lower. They rest on stored DFT results in the DFT code's r²SCAN, shifted by a fit to the scale of the DFT code's r²SCAN+rVV10. Only the shift depends on structures that a learned potential relaxed."]}, "run_times": {"this_property": ["r²SCAN+rVV10 finite-difference Γ-point phonons with their ground state (7 atoms, 96 k-points): 87 s on 16 vCPUs (AMD EPYC).", "r²SCAN DFPT permittivity and Born charges with their ground state (7 atoms, 96 k-points, 384-point k-mesh for the field's response in a reduced basis): 1.9 min on 16 vCPUs (AMD EPYC).", "Together these used 54 vCPU-minutes."]}}